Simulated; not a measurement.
{"series": "Planar faults in L1₂ Pt3Co", "what_changes": "the fault or slip", "about": "These values are gathered from the members' own records, and the series may have further members that aren't given here. A pair of members is compared in the methods that have both. The methods disagree on it if two put it in opposite orders, each by more than any stated margin, and it's otherwise too close to tell if one is within that margin. Signs are counted likewise. A percentage is null where the mean size is within the margin. Agreement between methods doesn't show that they're right.", "quantities": [{"quantity": "the fault's energy, in mJ/m²", "methods_and_checks": [{"for": ["antiphase boundary on (0 0 1), with a shift of 1/2[1 1 0]", "antiphase boundary on (1 1 1), with a shift of 1/2[1 -1 0]", "complex stacking fault on (1 1 1), with a shift of 1/6[1 1 -2]", "superlattice extrinsic stacking fault on (1 1 1), with a shift of 1/3[-1 -1 2] on each of two neighbouring planes", "superlattice intrinsic stacking fault on (1 1 1), with a shift of 1/3[-1 -1 2]"], "about": "This method missed its check against measurements. On 15 faults in eight ordered metals the median error was 41% (57 mJ/m²), 13 were too high, seven of them twofold or more, and only 52 of 75 pairs were in the right order."}, {"for": ["coherent twin boundary on (1 1 1)"], "about": "Boundaries of this sort haven't been checked against measurements."}], "members": [{"member": "antiphase boundary on (0 0 1), with a shift of 1/2[1 1 0]"}, {"member": "antiphase boundary on (1 1 1), with a shift of 1/2[1 -1 0]"}, {"member": "coherent twin boundary on (1 1 1)"}, {"member": "complex stacking fault on (1 1 1), with a shift of 1/6[1 1 -2]"}, {"member": "superlattice extrinsic stacking fault on (1 1 1), with a shift of 1/3[-1 -1 2] on each of two neighbouring planes"}, {"member": "superlattice intrinsic stacking fault on (1 1 1), with a shift of 1/3[-1 -1 2]"}]}]}